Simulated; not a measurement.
{"material": "amorphous Al₂Be₂O₅ on GaN", "family": "amorphous insulators on GaN and silicon carbide", "design": {"channel": "GaN", "host": "Al", "guest": "Be", "share": 0.5, "nitrogen": 0}, "what": "one periodic stack of amorphous Al₂Be₂O₅ and GaN(0001), with two interfaces", "formula": "Al32Be32Ga120H18N120O89", "method": "Quenched from the melt with the learned potential PET-MAD, and partly relaxed in r²SCAN with the channel's inner planes held. The barriers use this stack's line-up, HSE06 edges for the channel, and dielectric-dependent PBE0 edges for the vibrating glass. The channel is two mirrored halves, whose backs are capped with hydrogen and face each other across a gap.", "check_against_measurements": {"summary": "Barriers for holes were compared with 18 photoemission values from three groups, mostly of simple oxides on GaN. A change of insulator within one group's values was 0.63 eV off, against 1.03 eV for predicting no change, but among the metal oxides alone it was hardly better than predicting no change. Barriers for electrons failed the same check (1.6 eV off, no better than no change), and oxynitrides, the interface's own dipole and the other properties are unchecked.", "properties": {"barrier for holes": {"bar": "missed, with an error in a change of 0.63 eV, where 0.5 was allowed and predicting no change gives 1.03", "least_change_taken_as_resolved": "0.65 eV"}}, "failed": {"barrier for electrons": "an error in a change of 1.63 eV, against a bar of 0.50 and 1.60 for predicting no change"}}, "known_limit": "Against 12 measured cases on GaN and SiC, ten of this method's conduction edges were within about 0.8 eV, as often high as low. MgO's was about 3 eV too low, and that of an oxide of Al and Ti 1.5 eV too high. So a change in the barrier for electrons between insulators was no better than predicting none.", "caveats": ["By our own rule, a cell is partly crystallised if its cations' strongest Bragg peak is over half a perfect crystal's. Glassy ones have 0.15 to 0.4 of it, and some lie between.", "The hybrid's gaps of these glasses can miss those of real films by about 2 eV either way. Silica's is 9.9 eV against a measured 8.9 (Afanas'ev and Stesmans, 2000), and MgO's barriers on GaN are 2.3 eV for holes and 0.1 for electrons, against a measured 1.2 and 2.8 (Supardan and colleagues, 2019)."], "against_photoemission": "This very pair wasn't compared. In the check's Al₂O₃ on GaN, the insulator's conduction edge over the channel's valence edge is 0.13 eV above the median of 3 series of measurements (whose values span 0.8 eV), and the barrier for holes is within 0.1 eV of the median of 2 series of measurements (whose values span 0.8 eV). In the check's Al₀.₆₄Ti₀.₃₆O₁.₆₈ on GaN, the insulator's conduction edge over the channel's valence edge is 1.55 eV above one group's measured value, and the barrier for holes is 0.66 eV above one group's measured value. This design may miss by another amount.", "quench_ps": 13.8, "partly_crystallised": false, "strongest_bragg_peak_of_the_cations": 0.139, "barriers_ev": {"electrons": 2.045, "holes": 2.463}, "r2scan_gap_at_one_k_point_ev": 2.373, "largest_force_left_ev_angstrom": 0.032, "structure_from_learned_potential": {"lattice_angstrom": [[9.567, 5.524, 0.0], [-9.567, 5.524, 0.0], [0.0, 0.0, 45.691]], "sites_fractional": [["Ga", 0.0013, 0.5083, 0.6145], ["Ga", 0.1743, 0.8505, 0.614], ["Ga", 0.0107, 0.0125, 0.6148], ["Ga", 0.1692, 0.3454, 0.614], ["Ga", 0.3318, 0.6707, 0.6124], ["Ga", 0.3468, 0.18, 0.6109], ["Ga", 0.5004, 0.5034, 0.6122], ["Ga", 0.6633, 0.8341, 0.6134], ["Ga", 0.5007, 0.9984, 0.6139], ["Ga", 0.6727, 0.3405, 0.614], ["Ga", 0.8346, 0.6764, 0.6127], ["Ga", 0.8371, 0.173, 0.6179], ["N", 0.1662, 0.6769, 0.6003], ["N", 0.3422, 0.0099, 0.5984], ["N", 0.175, 0.1798, 0.5996], ["N", 0.3357, 0.5056, 0.5993], ["N", 0.5002, 0.8355, 0.5983], ["N", 0.5114, 0.3443, 0.5982], ["N", 0.6664, 0.6707, 0.5985], ["N", 0.8363, 0.0046, 0.6028], ["N", 0.6698, 0.1692, 0.6023], ["N", 0.8364, 0.5086, 0.6002], ["N", 0.0046, 0.8429, 0.6005], ["N", 0.9977, 0.3384, 0.6002], ["Ga", 0.1661, 0.6679, 0.5575], ["Ga", 0.3346, 0.0006, 0.5566], ["Ga", 0.1675, 0.1686, 0.5572], ["Ga", 0.3334, 0.5002, 0.5568], ["Ga", 0.5001, 0.8335, 0.5566], ["Ga", 0.5019, 0.3349, 0.5563], ["Ga", 0.6664, 0.6671, 0.5567], ["Ga", 0.8338, 0.001, 0.5585], ["Ga", 0.6674, 0.1666, 0.5583], ["Ga", 0.8338, 0.501, 0.5574], ["Ga", 0.001, 0.8348, 0.5574], ["Ga", 0.999, 0.3334, 0.5577], ["N", 0.0, 0.5, 0.5432], ["N", 0.1667, 0.8333, 0.5432], ["N", 0.0, 0.0, 0.5432], ["N", 0.1667, 0.3333, 0.5432], ["N", 0.3333, 0.6667, 0.5432], ["N", 0.3333, 0.1667, 0.5432], ["N", 0.5, 0.5, 0.5432], ["N", 0.6667, 0.8333, 0.5432], ["N", 0.5, 0.0, 0.5432], ["N", 0.6667, 0.3333, 0.5432], ["N", 0.8333, 0.6667, 0.5432], ["N", 0.8333, 0.1667, 0.5432], ["Ga", 0.0, 0.5, 0.5004], ["Ga", 0.1667, 0.8333, 0.5004], ["Ga", 0.0, 0.0, 0.5004], ["Ga", 0.1667, 0.3333, 0.5004], ["Ga", 0.3333, 0.6667, 0.5004], ["Ga", 0.3333, 0.1667, 0.5004], ["Ga", 0.5, 0.5, 0.5004], ["Ga", 0.6667, 0.8333, 0.5004], ["Ga", 0.5, 0.0, 0.5004], ["Ga", 0.6667, 0.3333, 0.5004], ["Ga", 0.8333, 0.6667, 0.5004], ["Ga", 0.8333, 0.1667, 0.5004], ["N", 0.1667, 0.6667, 0.4864], ["N", 0.3333, 1.0, 0.4864], ["N", 0.1667, 0.1667, 0.4864], ["N", 0.3333, 0.5, 0.4864], ["N", 0.5, 0.8333, 0.4864], ["N", 0.5, 0.3333, 0.4864], ["N", 0.6667, 0.6667, 0.4864], ["N", 0.8333, 1.0, 0.4864], ["N", 0.6667, 0.1667, 0.4864], ["N", 0.8333, 0.5, 0.4864], ["N", 0.0, 0.8333, 0.4864], ["N", 1.0, 0.3333, 0.4864], ["Ga", 0.1667, 0.6667, 0.4435], ["Ga", 0.3333, 1.0, 0.4435], ["Ga", 0.1667, 0.1667, 0.4435], ["Ga", 0.3333, 0.5, 0.4435], ["Ga", 0.5, 0.8333, 0.4435], ["Ga", 0.5, 0.3333, 0.4435], ["Ga", 0.6667, 0.6667, 0.4435], ["Ga", 0.8333, 1.0, 0.4435], ["Ga", 0.6667, 0.1667, 0.4435], ["Ga", 0.8333, 0.5, 0.4435], ["Ga", 0.0, 0.8333, 0.4435], ["Ga", 1.0, 0.3333, 0.4435], ["N", 0.0, 0.5, 0.4295], ["N", 0.1667, 0.8333, 0.4295], ["N", 0.0, 0.0, 0.4295], ["N", 0.1667, 0.3333, 0.4295], ["N", 0.3333, 0.6667, 0.4295], ["N", 0.3333, 0.1667, 0.4295], ["N", 0.5, 0.5, 0.4295], ["N", 0.6667, 0.8333, 0.4295], ["N", 0.5, 0.0, 0.4295], ["N", 0.6667, 0.3333, 0.4295], ["N", 0.8333, 0.6667, 0.4295], ["N", 0.8333, 0.1667, 0.4295], ["Ga", 0.0, 0.5, 0.3867], ["Ga", 0.1667, 0.8333, 0.3867], ["Ga", 0.0, 0.0, 0.3867], ["Ga", 0.1667, 0.3333, 0.3867], ["Ga", 0.3333, 0.6667, 0.3867], ["Ga", 0.3333, 0.1667, 0.3867], ["Ga", 0.5, 0.5, 0.3867], ["Ga", 0.6667, 0.8333, 0.3867], ["Ga", 0.5, 0.0, 0.3867], ["Ga", 0.6667, 0.3333, 0.3867], ["Ga", 0.8333, 0.6667, 0.3867], ["Ga", 0.8333, 0.1667, 0.3867], ["N", 0.1667, 0.6667, 0.3727], ["N", 0.3333, 1.0, 0.3727], ["N", 0.1667, 0.1667, 0.3727], ["N", 0.3333, 0.5, 0.3727], ["N", 0.5, 0.8333, 0.3727], ["N", 0.5, 0.3333, 0.3727], ["N", 0.6667, 0.6667, 0.3727], ["N", 0.8333, 1.0, 0.3727], ["N", 0.6667, 0.1667, 0.3727], ["N", 0.8333, 0.5, 0.3727], ["N", 0.0, 0.8333, 0.3727], ["N", 1.0, 0.3333, 0.3727], ["H", 0.3333, 1.0, 0.3504], ["H", 0.1667, 0.1667, 0.3504], ["H", 0.3333, 0.5, 0.3504], ["H", 0.5, 0.8333, 0.3504], ["H", 0.6667, 0.6667, 0.3504], ["H", 0.6667, 0.1667, 0.3504], ["H", 0.8333, 0.5, 0.3504], ["H", 0.0, 0.8333, 0.3504], ["H", 1.0, 0.3333, 0.3504], ["Ga", 0.0016, 0.4937, 0.0016], ["Ga", 0.1682, 0.8308, 0.0004], ["Ga", 0.0017, 0.9971, 0.0029], ["Ga", 0.1731, 0.335, 0.9988], ["Ga", 0.3356, 0.6699, 0.9968], ["Ga", 0.3459, 0.1622, 0.0003], ["Ga", 0.5038, 0.4936, 0.9987], ["Ga", 0.6635, 0.8155, 0.0002], ["Ga", 0.5131, 0.9998, 0.9969], ["Ga", 0.6685, 0.3285, 0.0008], ["Ga", 0.8342, 0.659, 0.0037], ["Ga", 0.8356, 0.1638, 0.0001], ["N", 0.1679, 0.6633, 0.0134], ["N", 0.3401, 0.9924, 0.0132], ["N", 0.1757, 0.1677, 0.0126], ["N", 0.3391, 0.5034, 0.0116], ["N", 0.5029, 0.8309, 0.0126], ["N", 0.5043, 0.331, 0.0153], ["N", 0.6674, 0.6562, 0.0165], ["N", 0.8297, 0.992, 0.0133], ["N", 0.6709, 0.1637, 0.0146], ["N", 0.8366, 0.4926, 0.0157], ["N", 0.0023, 0.8291, 0.0151], ["N", 0.0054, 0.328, 0.0143], ["Ga", 0.1674, 0.6664, 0.0564], ["Ga", 0.335, 0.9991, 0.0562], ["Ga", 0.1691, 0.1681, 0.0563], ["Ga", 0.3349, 0.5014, 0.0556], ["Ga", 0.5001, 0.8335, 0.0558], ["Ga", 0.5011, 0.3339, 0.0571], ["Ga", 0.6661, 0.6651, 0.0578], ["Ga", 0.8318, 0.9987, 0.0566], ["Ga", 0.6665, 0.1659, 0.0568], ["Ga", 0.8333, 0.4982, 0.0576], ["Ga", 0.0006, 0.8324, 0.0575], ["Ga", 0.0007, 0.3323, 0.0569], ["N", 0.0, 0.5, 0.0708], ["N", 0.1667, 0.8333, 0.0708], ["N", 0.0, 0.0, 0.0708], ["N", 0.1667, 0.3333, 0.0708], ["N", 0.3333, 0.6667, 0.0708], ["N", 0.3333, 0.1667, 0.0708], ["N", 0.5, 0.5, 0.0708], ["N", 0.6667, 0.8333, 0.0708], ["N", 0.5, 0.0, 0.0708], ["N", 0.6667, 0.3333, 0.0708], ["N", 0.8333, 0.6667, 0.0708], ["N", 0.8333, 0.1667, 0.0708], ["Ga", 0.0, 0.5, 0.1137], ["Ga", 0.1667, 0.8333, 0.1137], ["Ga", 0.0, 0.0, 0.1137], ["Ga", 0.1667, 0.3333, 0.1137], ["Ga", 0.3333, 0.6667, 0.1137], ["Ga", 0.3333, 0.1667, 0.1137], ["Ga", 0.5, 0.5, 0.1137], ["Ga", 0.6667, 0.8333, 0.1137], ["Ga", 0.5, 0.0, 0.1137], ["Ga", 0.6667, 0.3333, 0.1137], ["Ga", 0.8333, 0.6667, 0.1137], ["Ga", 0.8333, 0.1667, 0.1137], ["N", 0.1667, 0.6667, 0.1277], ["N", 0.3333, 1.0, 0.1277], ["N", 0.1667, 0.1667, 0.1277], ["N", 0.3333, 0.5, 0.1277], ["N", 0.5, 0.8333, 0.1277], ["N", 0.5, 0.3333, 0.1277], ["N", 0.6667, 0.6667, 0.1277], ["N", 0.8333, 1.0, 0.1277], ["N", 0.6667, 0.1667, 0.1277], ["N", 0.8333, 0.5, 0.1277], ["N", 0.0, 0.8333, 0.1277], ["N", 1.0, 0.3333, 0.1277], ["Ga", 0.1667, 0.6667, 0.1705], ["Ga", 0.3333, 1.0, 0.1705], ["Ga", 0.1667, 0.1667, 0.1705], ["Ga", 0.3333, 0.5, 0.1705], ["Ga", 0.5, 0.8333, 0.1705], ["Ga", 0.5, 0.3333, 0.1705], ["Ga", 0.6667, 0.6667, 0.1705], ["Ga", 0.8333, 1.0, 0.1705], ["Ga", 0.6667, 0.1667, 0.1705], ["Ga", 0.8333, 0.5, 0.1705], ["Ga", 0.0, 0.8333, 0.1705], ["Ga", 1.0, 0.3333, 0.1705], ["N", 0.0, 0.5, 0.1845], ["N", 0.1667, 0.8333, 0.1845], ["N", 0.0, 0.0, 0.1845], ["N", 0.1667, 0.3333, 0.1845], ["N", 0.3333, 0.6667, 0.1845], ["N", 0.3333, 0.1667, 0.1845], ["N", 0.5, 0.5, 0.1845], ["N", 0.6667, 0.8333, 0.1845], ["N", 0.5, 0.0, 0.1845], ["N", 0.6667, 0.3333, 0.1845], ["N", 0.8333, 0.6667, 0.1845], ["N", 0.8333, 0.1667, 0.1845], ["Ga", 0.0, 0.5, 0.2274], ["Ga", 0.1667, 0.8333, 0.2274], ["Ga", 0.0, 0.0, 0.2274], ["Ga", 0.1667, 0.3333, 0.2274], ["Ga", 0.3333, 0.6667, 0.2274], ["Ga", 0.3333, 0.1667, 0.2274], ["Ga", 0.5, 0.5, 0.2274], ["Ga", 0.6667, 0.8333, 0.2274], ["Ga", 0.5, 0.0, 0.2274], ["Ga", 0.6667, 0.3333, 0.2274], ["Ga", 0.8333, 0.6667, 0.2274], ["Ga", 0.8333, 0.1667, 0.2274], ["N", 0.1667, 0.6667, 0.2414], ["N", 0.3333, 1.0, 0.2414], ["N", 0.1667, 0.1667, 0.2414], ["N", 0.3333, 0.5, 0.2414], ["N", 0.5, 0.8333, 0.2414], ["N", 0.5, 0.3333, 0.2414], ["N", 0.6667, 0.6667, 0.2414], ["N", 0.8333, 1.0, 0.2414], ["N", 0.6667, 0.1667, 0.2414], ["N", 0.8333, 0.5, 0.2414], ["N", 0.0, 0.8333, 0.2414], ["N", 1.0, 0.3333, 0.2414], ["H", 0.3333, 1.0, 0.2637], ["H", 0.1667, 0.1667, 0.2637], ["H", 0.3333, 0.5, 0.2637], ["H", 0.5, 0.8333, 0.2637], ["H", 0.6667, 0.6667, 0.2637], ["H", 0.6667, 0.1667, 0.2637], ["H", 0.8333, 0.5, 0.2637], ["H", 0.0, 0.8333, 0.2637], ["H", 1.0, 0.3333, 0.2637], ["O", 0.3107, 0.661, 0.6526], ["O", 0.6678, 0.0123, 0.7056], ["O", 0.195, 0.5306, 0.8561], ["O", 0.2564, 0.4359, 0.8974], ["Be", 0.84, 0.5887, 0.8553], ["Be", 0.0885, 0.6699, 0.7793], ["O", 0.3801, 0.6806, 0.7511], ["O", 0.361, 0.4566, 0.7105], ["O", 0.0848, 0.7998, 0.7964], ["O", 0.3466, 0.0605, 0.8039], ["Be", 0.4874, 0.4936, 0.6887], ["O", 0.9513, 0.256, 0.8062], ["O", 0.2516, 0.4795, 0.796], ["O", 0.7742, 0.7169, 0.7907], ["O", 0.4082, 0.1699, 0.9626], ["O", 0.0434, 0.5415, 0.8029], ["O", 0.6385, 0.6492, 0.6959], ["Be", 0.119, 0.066, 0.7568], ["Be", 0.339, 0.9249, 0.6657], ["Al", 0.7638, 0.1422, 0.8143], ["O", 0.6405, 0.5343, 0.7475], ["Al", 0.0962, 0.3941, 0.8811], ["O", 0.3839, 0.2056, 0.6509], ["O", 0.8409, 0.5315, 0.9116], ["O", 0.4068, 0.0263, 0.869], ["O", 0.4667, 0.9422, 0.8217], ["Be", 0.7165, 0.0663, 0.94], ["Al", 0.6671, 0.8313, 0.7054], ["Al", 0.8126, 0.9821, 0.763], ["Al", 0.8502, 0.8551, 0.856], ["O", 0.1719, 0.5523, 0.7008], ["O", 0.518, 0.37, 0.6992], ["Be", 0.2364, 0.0867, 0.6619], ["O", 0.4719, 0.7709, 0.7001], ["O", 0.2156, 0.9275, 0.6521], ["Al", 0.3862, 0.1656, 0.8875], ["Al", 0.6274, 0.7647, 0.9281], ["Al", 0.3355, 0.2809, 0.7215], ["Be", 0.0813, 0.9143, 0.9467], ["Be", 0.4471, 0.3032, 0.9441], ["Al", 0.0969, 0.5997, 0.8394], ["O", 0.513, 0.4531, 0.9584], ["O", 0.946, 0.5389, 0.8596], ["O", 0.7333, 0.1226, 0.9066], ["O", 0.4637, 0.6801, 0.9109], ["O", 0.0469, 0.6243, 0.7475], ["O", 0.7238, 0.0359, 0.8467], ["O", 0.8676, 0.1875, 0.6586], ["O", 0.4809, 0.2652, 0.8537], ["O", 0.7174, 0.9976, 0.7917], ["Be", 0.1649, 0.5323, 0.6657], ["Al", 0.2216, 0.3113, 0.9247], ["Be", 0.0675, 0.0129, 0.8883], ["O", 0.2918, 0.7873, 0.9094], ["O", 0.8653, 0.7199, 0.8718], ["Al", 0.3824, 0.0849, 0.7655], ["O", 0.6821, 0.3212, 0.9598], ["O", 0.9035, 0.9889, 0.8825], ["Be", 0.6587, 0.2041, 0.8977], ["Be", 0.4629, 0.7828, 0.6625], ["O", 0.678, 0.3549, 0.6553], ["Be", 0.5244, 0.3356, 0.6647], ["O", 0.7536, 0.9398, 0.9331], ["O", 0.0279, 0.8619, 0.7007], ["O", 0.4992, 0.7077, 0.8038], ["O", 0.8551, 0.178, 0.9595], ["Be", 0.6865, 0.3401, 0.8461], ["Al", 0.2714, 0.8697, 0.8118], ["O", 0.1683, 0.3655, 0.9577], ["Al", 0.3799, 0.5901, 0.8746], ["O", 0.6006, 0.7764, 0.6518], ["O", 0.5284, 0.1907, 0.9132], ["Be", 0.8802, 0.4448, 0.8891], ["O", 0.1588, 0.8424, 0.9588], ["O", 0.8037, 0.7014, 0.6513], ["O", 0.5683, 0.037, 0.9571], ["O", 0.5196, 0.4965, 0.6531], ["O", 0.6862, 0.7784, 0.8402], ["Be", 0.0412, 0.2393, 0.83], ["O", 0.3442, 0.2613, 0.9167], ["Be", 0.6426, 0.6594, 0.6595], ["Al", 0.8552, 0.7368, 0.6884], ["Al", 0.0191, 0.0274, 0.6895], ["O", 0.8379, 0.9007, 0.6908], ["O", 0.4967, 0.4568, 0.7975], ["Al", 0.3327, 0.4054, 0.8164], ["O", 0.8125, 0.561, 0.6992], ["O", 0.2297, 0.114, 0.6977], ["O", 0.6076, 0.7145, 0.9651], ["Al", 0.9371, 0.0108, 0.9304], ["Be", 0.2439, 0.7908, 0.9421], ["O", 0.4475, 0.7678, 0.8612], ["O", 0.0663, 0.3829, 0.7491], ["Be", 0.5322, 0.4144, 0.7671], ["O", 0.3157, 0.7137, 0.9578], ["Be", 0.6568, 0.5985, 0.9516], ["O", 0.9979, 0.5165, 0.6553], ["O", 0.0782, 0.0645, 0.653], ["O", 0.2767, 0.7487, 0.7874], ["O", 0.0218, 0.1932, 0.6978], ["Be", 0.3633, 0.7141, 0.9261], ["O", 0.9929, 0.95, 0.8304], ["O", 0.8817, 0.1285, 0.7403], ["O", 0.8759, 0.3506, 0.7051], ["O", 0.7101, 0.8183, 0.7436], ["O", 0.0065, 0.9821, 0.9634], ["Be", 0.3558, 0.641, 0.7864], ["Al", 0.958, 0.8496, 0.7968], ["Al", 0.5715, 0.8593, 0.8302], ["O", 0.4708, 0.9343, 0.653], ["O", 0.7427, 0.3138, 0.8747], ["Al", 0.6133, 0.6411, 0.8132], ["Al", 0.3455, 0.8454, 0.8725], ["Al", 0.838, 0.4416, 0.6765], ["O", 0.4411, 0.4965, 0.8491], ["O", 0.9894, 0.2421, 0.8611], ["Al", 0.4906, 0.9395, 0.714], ["O", 0.4393, 0.2601, 0.7534], ["Be", 0.3753, 0.8116, 0.7619], ["Al", 0.8314, 0.1062, 0.8777], ["Al", 0.839, 0.1664, 0.703], ["O", 0.1509, 0.3825, 0.653], ["O", 0.6603, 0.2257, 0.8207], ["O", 0.6992, 0.6623, 0.9185], ["O", 0.9735, 0.4689, 0.961], ["O", 0.2133, 0.9971, 0.7499], ["Be", 0.0475, 0.2378, 0.7365], ["Be", 0.5366, 0.4228, 0.8501], ["O", 0.3389, 0.9311, 0.6997], ["O", 0.9847, 0.4, 0.907], ["Al", 0.1984, 0.9466, 0.7131], ["O", 0.174, 0.2124, 0.7443], ["O", 0.1997, 0.0913, 0.8704], ["O", 0.042, 0.9332, 0.9159], ["Al", 0.8266, 0.4819, 0.9483], ["O", 0.1821, 0.2379, 0.8248], ["Al", 0.029, 0.4891, 0.726], ["Al", 0.4821, 0.1067, 0.8333], ["Al", 0.9943, 0.3298, 0.9426], ["Be", 0.8121, 0.65, 0.9027], ["Be", 0.1413, 0.0919, 0.8398], ["Be", 0.6609, 0.5077, 0.7144], ["Be", 0.709, 0.6888, 0.7584], ["Al", 0.0716, 0.4129, 0.7868], ["O", 0.0389, 0.1907, 0.9193], ["Be", 0.0272, 0.256, 0.6666], ["O", 0.6937, 0.4931, 0.8418], ["O", 0.4483, 0.9687, 0.7509], ["O", 0.2072, 0.781, 0.8458], ["O", 0.9733, 0.9754, 0.7706], ["Al", 0.3355, 0.6009, 0.7168], ["O", 0.8005, 0.6131, 0.9646], ["Be", 0.5426, 0.1654, 0.9476]]}, "structure_after_r2scan": {"lattice_angstrom": [[9.567, 5.524, 0.0], [-9.567, 5.524, 0.0], [0.0, 0.0, 45.691]], "sites_fractional": [["Ga", 0.9971, 0.5061, 0.6146], ["Ga", 0.1704, 0.8484, 0.6142], ["Ga", 0.0065, 0.0103, 0.6148], ["Ga", 0.1651, 0.3428, 0.6143], ["Ga", 0.3276, 0.6678, 0.6127], ["Ga", 0.3427, 0.1774, 0.6112], ["Ga", 0.4967, 0.5008, 0.6125], ["Ga", 0.6591, 0.8318, 0.6137], ["Ga", 0.4964, 0.9957, 0.6141], ["Ga", 0.6687, 0.3381, 0.6143], ["Ga", 0.8305, 0.6745, 0.6132], ["Ga", 0.8333, 0.1708, 0.6177], ["N", 0.1627, 0.6748, 0.6005], ["N", 0.3387, 0.0078, 0.5986], ["N", 0.1715, 0.1776, 0.5997], ["N", 0.332, 0.5032, 0.5995], ["N", 0.4963, 0.8331, 0.5985], ["N", 0.5077, 0.3419, 0.5984], ["N", 0.6627, 0.6687, 0.5988], ["N", 0.8324, 0.0023, 0.6027], ["N", 0.6658, 0.167, 0.6024], ["N", 0.8324, 0.5067, 0.6004], ["N", 0.0006, 0.8408, 0.6006], ["N", 0.9945, 0.3368, 0.6002], ["Ga", 0.1657, 0.6678, 0.5576], ["Ga", 0.3344, 0.0006, 0.5567], ["Ga", 0.1672, 0.1685, 0.5573], ["Ga", 0.333, 0.5, 0.557], ["Ga", 0.4996, 0.8333, 0.5567], ["Ga", 0.5016, 0.3347, 0.5564], ["Ga", 0.666, 0.6669, 0.5568], ["Ga", 0.8333, 0.0006, 0.5585], ["Ga", 0.6669, 0.1663, 0.5583], ["Ga", 0.8334, 0.5009, 0.5575], ["Ga", 0.0004, 0.8345, 0.5576], ["Ga", 0.9988, 0.3334, 0.5577], ["N", 0.0, 0.5, 0.5432], ["N", 0.1667, 0.8333, 0.5432], ["N", 0.0, 0.0, 0.5432], ["N", 0.1667, 0.3333, 0.5432], ["N", 0.3333, 0.6667, 0.5432], ["N", 0.3333, 0.1667, 0.5432], ["N", 0.5, 0.5, 0.5432], ["N", 0.6667, 0.8333, 0.5432], ["N", 0.5, 0.0, 0.5432], ["N", 0.6667, 0.3333, 0.5432], ["N", 0.8333, 0.6667, 0.5432], ["N", 0.8333, 0.1667, 0.5432], ["Ga", 0.0, 0.5, 0.5004], ["Ga", 0.1667, 0.8333, 0.5004], ["Ga", 0.0, 0.0, 0.5004], ["Ga", 0.1667, 0.3333, 0.5004], ["Ga", 0.3333, 0.6667, 0.5004], ["Ga", 0.3333, 0.1667, 0.5004], ["Ga", 0.5, 0.5, 0.5004], ["Ga", 0.6667, 0.8333, 0.5004], ["Ga", 0.5, 0.0, 0.5004], ["Ga", 0.6667, 0.3333, 0.5004], ["Ga", 0.8333, 0.6667, 0.5004], ["Ga", 0.8333, 0.1667, 0.5004], ["N", 0.1667, 0.6667, 0.4864], ["N", 0.3333, 1.0, 0.4864], ["N", 0.1667, 0.1667, 0.4864], ["N", 0.3333, 0.5, 0.4864], ["N", 0.5, 0.8333, 0.4864], ["N", 0.5, 0.3333, 0.4864], ["N", 0.6667, 0.6667, 0.4864], ["N", 0.8333, 1.0, 0.4864], ["N", 0.6667, 0.1667, 0.4864], ["N", 0.8333, 0.5, 0.4864], ["N", 0.0, 0.8333, 0.4864], ["N", 1.0, 0.3333, 0.4864], ["Ga", 0.1667, 0.6667, 0.4435], ["Ga", 0.3333, 1.0, 0.4435], ["Ga", 0.1667, 0.1667, 0.4435], ["Ga", 0.3333, 0.5, 0.4435], ["Ga", 0.5, 0.8333, 0.4435], ["Ga", 0.5, 0.3333, 0.4435], ["Ga", 0.6667, 0.6667, 0.4435], ["Ga", 0.8333, 1.0, 0.4435], ["Ga", 0.6667, 0.1667, 0.4435], ["Ga", 0.8333, 0.5, 0.4435], ["Ga", 0.0, 0.8333, 0.4435], ["Ga", 1.0, 0.3333, 0.4435], ["N", 0.0, 0.5, 0.4295], ["N", 0.1667, 0.8333, 0.4295], ["N", 0.0, 0.0, 0.4295], ["N", 0.1667, 0.3333, 0.4295], ["N", 0.3333, 0.6667, 0.4295], ["N", 0.3333, 0.1667, 0.4295], ["N", 0.5, 0.5, 0.4295], ["N", 0.6667, 0.8333, 0.4295], ["N", 0.5, 0.0, 0.4295], ["N", 0.6667, 0.3333, 0.4295], ["N", 0.8333, 0.6667, 0.4295], ["N", 0.8333, 0.1667, 0.4295], ["Ga", 0.0, 0.5, 0.3867], ["Ga", 0.1667, 0.8333, 0.3867], ["Ga", 0.0, 0.0, 0.3867], ["Ga", 0.1667, 0.3333, 0.3867], ["Ga", 0.3333, 0.6667, 0.3867], ["Ga", 0.3333, 0.1667, 0.3867], ["Ga", 0.5, 0.5, 0.3867], ["Ga", 0.6667, 0.8333, 0.3867], ["Ga", 0.5, 0.0, 0.3867], ["Ga", 0.6667, 0.3333, 0.3867], ["Ga", 0.8333, 0.6667, 0.3867], ["Ga", 0.8333, 0.1667, 0.3867], ["N", 0.1667, 0.6667, 0.3727], ["N", 0.3333, 1.0, 0.3727], ["N", 0.1667, 0.1667, 0.3727], ["N", 0.3333, 0.5, 0.3727], ["N", 0.5, 0.8333, 0.3727], ["N", 0.5, 0.3333, 0.3727], ["N", 0.6667, 0.6667, 0.3727], ["N", 0.8333, 1.0, 0.3727], ["N", 0.6667, 0.1667, 0.3727], ["N", 0.8333, 0.5, 0.3727], ["N", 0.0, 0.8333, 0.3727], ["N", 1.0, 0.3333, 0.3727], ["H", 0.3333, 1.0, 0.3504], ["H", 0.1667, 0.1667, 0.3504], ["H", 0.3333, 0.5, 0.3504], ["H", 0.5, 0.8333, 0.3504], ["H", 0.6667, 0.6667, 0.3504], ["H", 0.6667, 0.1667, 0.3504], ["H", 0.8333, 0.5, 0.3504], ["H", 0.0, 0.8333, 0.3504], ["H", 1.0, 0.3333, 0.3504], ["Ga", 0.9985, 0.4937, 0.0015], ["Ga", 0.1651, 0.8304, 0.0005], ["Ga", 0.999, 0.9971, 0.0028], ["Ga", 0.1693, 0.3345, 0.9989], ["Ga", 0.3327, 0.6694, 0.997], ["Ga", 0.3428, 0.162, 0.0004], ["Ga", 0.5003, 0.4927, 0.9986], ["Ga", 0.6599, 0.8143, 0.0001], ["Ga", 0.5095, 0.9994, 0.9971], ["Ga", 0.6657, 0.3276, 0.0009], ["Ga", 0.8308, 0.6586, 0.0035], ["Ga", 0.8321, 0.163, 0.0002], ["N", 0.1651, 0.6629, 0.0134], ["N", 0.3371, 0.992, 0.0133], ["N", 0.1728, 0.1675, 0.0127], ["N", 0.336, 0.5025, 0.0116], ["N", 0.5003, 0.8304, 0.0126], ["N", 0.502, 0.3307, 0.0154], ["N", 0.6644, 0.6553, 0.0164], ["N", 0.8267, 0.9913, 0.0132], ["N", 0.6681, 0.1633, 0.0147], ["N", 0.8339, 0.4927, 0.0156], ["N", 0.9993, 0.8288, 0.015], ["N", 0.0021, 0.3279, 0.0142], ["Ga", 0.1669, 0.6663, 0.0564], ["Ga", 0.3348, 0.999, 0.0563], ["Ga", 0.1688, 0.1682, 0.0563], ["Ga", 0.3345, 0.5012, 0.0556], ["Ga", 0.4997, 0.8335, 0.0558], ["Ga", 0.5009, 0.334, 0.0571], ["Ga", 0.6658, 0.665, 0.0578], ["Ga", 0.8312, 0.9986, 0.0565], ["Ga", 0.6663, 0.1661, 0.0568], ["Ga", 0.8329, 0.4983, 0.0576], ["Ga", 0.0001, 0.8323, 0.0575], ["Ga", 0.0003, 0.3324, 0.0568], ["N", 0.0, 0.5, 0.0708], ["N", 0.1667, 0.8333, 0.0708], ["N", 0.0, 0.0, 0.0708], ["N", 0.1667, 0.3333, 0.0708], ["N", 0.3333, 0.6667, 0.0708], ["N", 0.3333, 0.1667, 0.0708], ["N", 0.5, 0.5, 0.0708], ["N", 0.6667, 0.8333, 0.0708], ["N", 0.5, 0.0, 0.0708], ["N", 0.6667, 0.3333, 0.0708], ["N", 0.8333, 0.6667, 0.0708], ["N", 0.8333, 0.1667, 0.0708], ["Ga", 0.0, 0.5, 0.1137], ["Ga", 0.1667, 0.8333, 0.1137], ["Ga", 0.0, 0.0, 0.1137], ["Ga", 0.1667, 0.3333, 0.1137], ["Ga", 0.3333, 0.6667, 0.1137], ["Ga", 0.3333, 0.1667, 0.1137], ["Ga", 0.5, 0.5, 0.1137], ["Ga", 0.6667, 0.8333, 0.1137], ["Ga", 0.5, 0.0, 0.1137], ["Ga", 0.6667, 0.3333, 0.1137], ["Ga", 0.8333, 0.6667, 0.1137], ["Ga", 0.8333, 0.1667, 0.1137], ["N", 0.1667, 0.6667, 0.1277], ["N", 0.3333, 1.0, 0.1277], ["N", 0.1667, 0.1667, 0.1277], ["N", 0.3333, 0.5, 0.1277], ["N", 0.5, 0.8333, 0.1277], ["N", 0.5, 0.3333, 0.1277], ["N", 0.6667, 0.6667, 0.1277], ["N", 0.8333, 1.0, 0.1277], ["N", 0.6667, 0.1667, 0.1277], ["N", 0.8333, 0.5, 0.1277], ["N", 0.0, 0.8333, 0.1277], ["N", 1.0, 0.3333, 0.1277], ["Ga", 0.1667, 0.6667, 0.1705], ["Ga", 0.3333, 1.0, 0.1705], ["Ga", 0.1667, 0.1667, 0.1705], ["Ga", 0.3333, 0.5, 0.1705], ["Ga", 0.5, 0.8333, 0.1705], ["Ga", 0.5, 0.3333, 0.1705], ["Ga", 0.6667, 0.6667, 0.1705], ["Ga", 0.8333, 1.0, 0.1705], ["Ga", 0.6667, 0.1667, 0.1705], ["Ga", 0.8333, 0.5, 0.1705], ["Ga", 0.0, 0.8333, 0.1705], ["Ga", 1.0, 0.3333, 0.1705], ["N", 0.0, 0.5, 0.1845], ["N", 0.1667, 0.8333, 0.1845], ["N", 0.0, 0.0, 0.1845], ["N", 0.1667, 0.3333, 0.1845], ["N", 0.3333, 0.6667, 0.1845], ["N", 0.3333, 0.1667, 0.1845], ["N", 0.5, 0.5, 0.1845], ["N", 0.6667, 0.8333, 0.1845], ["N", 0.5, 0.0, 0.1845], ["N", 0.6667, 0.3333, 0.1845], ["N", 0.8333, 0.6667, 0.1845], ["N", 0.8333, 0.1667, 0.1845], ["Ga", 0.0, 0.5, 0.2274], ["Ga", 0.1667, 0.8333, 0.2274], ["Ga", 0.0, 0.0, 0.2274], ["Ga", 0.1667, 0.3333, 0.2274], ["Ga", 0.3333, 0.6667, 0.2274], ["Ga", 0.3333, 0.1667, 0.2274], ["Ga", 0.5, 0.5, 0.2274], ["Ga", 0.6667, 0.8333, 0.2274], ["Ga", 0.5, 0.0, 0.2274], ["Ga", 0.6667, 0.3333, 0.2274], ["Ga", 0.8333, 0.6667, 0.2274], ["Ga", 0.8333, 0.1667, 0.2274], ["N", 0.1667, 0.6667, 0.2414], ["N", 0.3333, 1.0, 0.2414], ["N", 0.1667, 0.1667, 0.2414], ["N", 0.3333, 0.5, 0.2414], ["N", 0.5, 0.8333, 0.2414], ["N", 0.5, 0.3333, 0.2414], ["N", 0.6667, 0.6667, 0.2414], ["N", 0.8333, 1.0, 0.2414], ["N", 0.6667, 0.1667, 0.2414], ["N", 0.8333, 0.5, 0.2414], ["N", 0.0, 0.8333, 0.2414], ["N", 1.0, 0.3333, 0.2414], ["H", 0.3333, 1.0, 0.2637], ["H", 0.1667, 0.1667, 0.2637], ["H", 0.3333, 0.5, 0.2637], ["H", 0.5, 0.8333, 0.2637], ["H", 0.6667, 0.6667, 0.2637], ["H", 0.6667, 0.1667, 0.2637], ["H", 0.8333, 0.5, 0.2637], ["H", 0.0, 0.8333, 0.2637], ["H", 1.0, 0.3333, 0.2637], ["O", 0.3031, 0.6567, 0.6529], ["O", 0.6559, 0.0091, 0.7055], ["O", 0.1805, 0.5221, 0.856], ["O", 0.2441, 0.4336, 0.8982], ["Be", 0.8267, 0.5826, 0.8549], ["Be", 0.0739, 0.6643, 0.7793], ["O", 0.3672, 0.6767, 0.7513], ["O", 0.3535, 0.4541, 0.7109], ["O", 0.07, 0.7939, 0.7966], ["O", 0.3312, 0.0546, 0.8044], ["Be", 0.4814, 0.4918, 0.6895], ["O", 0.9374, 0.2503, 0.8065], ["O", 0.2377, 0.4741, 0.7961], ["O", 0.7597, 0.7142, 0.7911], ["O", 0.4014, 0.1684, 0.9627], ["O", 0.0295, 0.5358, 0.803], ["O", 0.6305, 0.6475, 0.696], ["Be", 0.1079, 0.0628, 0.7573], ["Be", 0.3307, 0.9227, 0.666], ["Al", 0.7488, 0.1352, 0.8143], ["O", 0.6299, 0.5305, 0.7481], ["Al", 0.0831, 0.3866, 0.8812], ["O", 0.3766, 0.2046, 0.6513], ["O", 0.8282, 0.5254, 0.9113], ["O", 0.3941, 0.0203, 0.8698], ["O", 0.4513, 0.9364, 0.8223], ["Be", 0.7079, 0.0638, 0.9403], ["Al", 0.6569, 0.8282, 0.7054], ["Al", 0.8008, 0.9786, 0.763], ["Al", 0.8348, 0.8488, 0.856], ["O", 0.1622, 0.5476, 0.7011], ["O", 0.5115, 0.3681, 0.6996], ["Be", 0.229, 0.0862, 0.6622], ["O", 0.4622, 0.7672, 0.7004], ["O", 0.2083, 0.9265, 0.6522], ["Al", 0.3738, 0.1605, 0.8878], ["Al", 0.6182, 0.7617, 0.9284], ["Al", 0.3244, 0.2774, 0.7219], ["Be", 0.0708, 0.9087, 0.9467], ["Be", 0.4383, 0.2998, 0.9438], ["Al", 0.0833, 0.5925, 0.8394], ["O", 0.506, 0.4495, 0.9582], ["O", 0.9321, 0.5323, 0.8594], ["O", 0.7204, 0.1156, 0.9066], ["O", 0.4552, 0.6785, 0.911], ["O", 0.034, 0.6193, 0.7475], ["O", 0.7092, 0.0292, 0.8468], ["O", 0.8597, 0.1837, 0.6585], ["O", 0.465, 0.2579, 0.8539], ["O", 0.7045, 0.9936, 0.7913], ["Be", 0.1572, 0.5289, 0.6661], ["Al", 0.211, 0.3069, 0.9248], ["Be", 0.0534, 0.0027, 0.8882], ["O", 0.2764, 0.7782, 0.9096], ["O", 0.8517, 0.7137, 0.8714], ["Al", 0.3703, 0.0812, 0.7662], ["O", 0.6764, 0.3189, 0.96], ["O", 0.8889, 0.9809, 0.8829], ["Be", 0.6458, 0.1972, 0.8976], ["Be", 0.4543, 0.7795, 0.6626], ["O", 0.6708, 0.3533, 0.6554], ["Be", 0.5173, 0.3351, 0.6649], ["O", 0.745, 0.9366, 0.934], ["O", 0.0176, 0.8606, 0.7012], ["O", 0.484, 0.7039, 0.8042], ["O", 0.8475, 0.1765, 0.9597], ["Be", 0.6764, 0.3343, 0.8459], ["Al", 0.2561, 0.8634, 0.8121], ["O", 0.1589, 0.3606, 0.9579], ["Al", 0.3663, 0.5848, 0.8749], ["O", 0.5922, 0.773, 0.652], ["O", 0.5184, 0.1887, 0.9134], ["Be", 0.8667, 0.4377, 0.8889], ["O", 0.149, 0.8375, 0.959], ["O", 0.7959, 0.6979, 0.6517], ["O", 0.5613, 0.0354, 0.9573], ["O", 0.5128, 0.4933, 0.6536], ["O", 0.6694, 0.7716, 0.8409], ["Be", 0.0271, 0.232, 0.83], ["O", 0.3328, 0.2564, 0.9168], ["Be", 0.6343, 0.6565, 0.6597], ["Al", 0.8451, 0.7339, 0.689], ["Al", 0.0086, 0.0246, 0.6895], ["O", 0.8276, 0.8984, 0.6909], ["O", 0.4836, 0.4537, 0.798], ["Al", 0.3185, 0.4007, 0.8168], ["O", 0.8039, 0.5578, 0.6998], ["O", 0.2219, 0.1119, 0.698], ["O", 0.5997, 0.7105, 0.9654], ["Al", 0.9279, 0.007, 0.9305], ["Be", 0.231, 0.7823, 0.9423], ["O", 0.4305, 0.761, 0.8615], ["O", 0.0531, 0.3776, 0.7494], ["Be", 0.5205, 0.4108, 0.7677], ["O", 0.3082, 0.7112, 0.9581], ["Be", 0.6489, 0.5948, 0.9515], ["O", 0.9899, 0.5135, 0.6555], ["O", 0.0703, 0.0626, 0.6532], ["O", 0.263, 0.7436, 0.7877], ["O", 0.0122, 0.1902, 0.6979], ["Be", 0.3531, 0.7102, 0.9262], ["O", 0.9783, 0.9447, 0.8306], ["O", 0.87, 0.1236, 0.7399], ["O", 0.8657, 0.3465, 0.7051], ["O", 0.6981, 0.8145, 0.7436], ["O", 0.0015, 0.9822, 0.9634], ["Be", 0.3415, 0.6359, 0.7867], ["Al", 0.9446, 0.8453, 0.7969], ["Al", 0.5546, 0.8529, 0.8309], ["O", 0.4613, 0.93, 0.6531], ["O", 0.7302, 0.3059, 0.8745], ["Al", 0.5982, 0.6383, 0.8132], ["Al", 0.3294, 0.839, 0.8728], ["Al", 0.83, 0.4396, 0.6767], ["O", 0.4273, 0.4904, 0.8496], ["O", 0.9765, 0.2343, 0.8613], ["Al", 0.4794, 0.9346, 0.7146], ["O", 0.4281, 0.2569, 0.7539], ["Be", 0.3639, 0.8081, 0.7626], ["Al", 0.8177, 0.0989, 0.8777], ["Al", 0.8281, 0.1616, 0.7028], ["O", 0.1433, 0.3792, 0.6533], ["O", 0.6453, 0.2188, 0.8208], ["O", 0.6897, 0.6593, 0.9186], ["O", 0.9674, 0.4683, 0.9609], ["O", 0.2022, 0.9943, 0.7501], ["Be", 0.0356, 0.2334, 0.7365], ["Be", 0.5228, 0.416, 0.8499], ["O", 0.3283, 0.9266, 0.7], ["O", 0.9712, 0.3932, 0.907], ["Al", 0.1886, 0.9442, 0.7133], ["O", 0.1621, 0.2086, 0.7445], ["O", 0.1859, 0.0841, 0.8706], ["O", 0.0283, 0.9239, 0.916], ["Al", 0.819, 0.4792, 0.9481], ["O", 0.1689, 0.2319, 0.825], ["Al", 0.0184, 0.4851, 0.7262], ["Al", 0.4673, 0.1009, 0.8338], ["Al", 0.9855, 0.3274, 0.9426], ["Be", 0.8004, 0.6445, 0.9024], ["Be", 0.1287, 0.0861, 0.8399], ["Be", 0.6531, 0.5007, 0.7154], ["Be", 0.6963, 0.6854, 0.7587], ["Al", 0.0574, 0.4072, 0.7871], ["O", 0.0295, 0.1863, 0.9193], ["Be", 0.0188, 0.2535, 0.6668], ["O", 0.6801, 0.4844, 0.8421], ["O", 0.4363, 0.9647, 0.7514], ["O", 0.1918, 0.7739, 0.8461], ["O", 0.9613, 0.9714, 0.7707], ["Al", 0.3258, 0.5971, 0.7171], ["O", 0.7935, 0.6108, 0.9644], ["Be", 0.5352, 0.1633, 0.9478]]}, "definitions": "The barrier for holes is the channel's valence edge less the insulator's, and that for electrons is the insulator's conduction edge less the channel's. By our own rule, the glass's valence edge passes over one filled level for every 20 anions, which in oxides usually puts it 0.2 to 0.7 eV under the highest, and with nitrogen can put it further. Its conduction edge passes over up to as many empty levels that are spread over fewer than ten atoms.", "run_times": ["r²SCAN and HSE06 on the channel's crystal (4 atoms): 11 s on 16 vCPUs (Intel Xeon).", "melt, quench and vibrations of the glass with PET-MAD, 6 runs (135 atoms): 2,128 to 3,064 s each on 4 vCPUs (AMD EPYC).", "r²SCAN relaxation of the glass in the DFT code, 6 runs (135 atoms): 170 to 282 s each on 16 vCPUs (AMD EPYC, Intel Xeon).", "levels of the glass in the DFT code, once with HSE06 and twice with dielectric-dependent PBE0, 6 runs (135 atoms): 142 to 281 s each on 16 vCPUs (AMD EPYC, Intel Xeon).", "melt and quench of the insulator on the channel with PET-MAD, 10 runs (321 atoms): 1,097 to 2,917 s each on 16 vCPUs (AMD EPYC, Intel Xeon).", "r²SCAN relaxation of the stack in the DFT code, 10 runs (411 atoms): 335 to 774 s each on 16 vCPUs (AMD EPYC, Intel Xeon)."]}